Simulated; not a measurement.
{"formula": "CsCm(SeO4)2", "space_group": "P-3", "property": "band gap", "method": {"name": "HSE06, without phonons or spin–orbit coupling, but for the values that name the coupling", "program": "dft", "known_error": "We have no test on such magnets, and in our tests on four magnetic dioxides of actinides HSE06 missed the measured gap by 0.3 eV on average."}, "notes": ["Whether the gap is direct is judged in the zone of the magnetic cell, which is twice as large as the crystal's primitive cell and folds its bands.", "That is with the moments along c, and is only an estimate, since a magnet's band edges may be other states in the two methods.", "The remaining notes are on the crystal's structure and ground state.", "Nearly all the compounds of Cm from which the hull is built are copies of like elements' compounds, so a missing competing phase is likelier than usual.", "r²SCAN can choose the wrong magnetic order, or give one to a crystal that really has none."], "caution": "The crystal's structure or ground state is in some doubt; see the notes after the results.", "values": {"band_gap_eV": 5.57, "gap_type": "indirect", "least_direct_gap_eV": 5.62, "band_gap_with_spin_orbit_eV": 5.04}, "structure": {"cell": {"a": 5.518, "c": 9.03}, "sites": [["Cs", "1a", 0, 0, 0], ["Cm", "1b", 0, 0, 0.5], ["Se", "2d", "1/3", "2/3", 0.2752], ["O", "2d", "1/3", "2/3", 0.0962], ["O", "6g", 0.0809, 0.365, 0.3401]], "relaxed_in": "r²SCAN", "starting_structure": "a guess, made by putting other elements into another crystal's structure, with its cell estimated from like compounds, by learned potentials and a fit to DFT's volumes"}, "ground_state": {"method": "r²SCAN", "program": "dft", "energy_above_hull_meV_per_atom": 0, "band_gap_eV": 4.01, "band_gap_with_spin_orbit_eV": 3.49, "magnetic_order": "antiferromagnetic", "kind_of_order_is_decided_in_this_method": false}, "notes_on_the_results": {"notes": ["The gap with spin–orbit coupling is HSE06's, less the 0.53 eV that the coupling takes from the gap in r²SCAN on this structure.", "The remaining notes are on the crystal's structure and ground state.", "The magnetic order is undecided, since the lowest states are too close to rank with confidence.", "The gap depends on the order: in r²SCAN and on the same k-points, another state, with a net moment of 7.0 μB per formula unit, has a gap that is 0.13 eV narrower."]}, "run_times": {"this_property": ["HSE06 single point with band energies (24 atoms, 12 k-points, bands at 4 k-points, spin-polarised): 8.6 min on 16 vCPUs (Intel Xeon)."]}}